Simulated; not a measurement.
{"formula": "BaCa6O(PO4)4", "space_group": "R-3m", "property": "large polarons", "method": {"name": "r²SCAN, by Fröhlich's model and Feynman's solution of it, from the band masses, the Born charges and the vibrations at Γ", "program": "dft", "known_error": "In our tests on six simple semiconductors and halides, the electrons' coupling lay within 20% of the value that follows from measurements in five (listed by Devreese, arXiv:cond-mat/0004497) and was half of it in CuCl (whose measured phonon we took from memory), and holes, edges of d or f bands and compounds of Pb, Bi or Po weren't tested."}, "notes": ["Masses are in electron masses, at the polar phonons' energy from each band edge, and α is the Fröhlich coupling. The model leaves out short-range forces, which can trap a carrier whatever its α.", "Here k is in the reciprocal vectors of the cell that is given.", "The remaining notes are on the crystal's structure and ground state.", "A measured crystal that otherwise matches it is reported with a distortion to a lower symmetry, which the calculated one lacks.", "The gap in r²SCAN is typically 20 to 30% too narrow, by our tests."], "structure": {"cell": {"a": 7.094, "c": 25.054}, "sites": [["Ba", "3a", 0, 0, 0], ["Ca", "18h", 0.1553, 0.8447, 0.4361], ["P", "6c", 0, 0, 0.1334], ["P", "6c", 0, 0, 0.317], ["O", "3b", 0, 0, 0.5], ["O", "6c", 0, 0, 0.1951], ["O", "6c", 0, 0, 0.3792], ["O", "18h", 0.1174, 0.8826, 0.7048], ["O", "18h", 0.1187, 0.8813, 0.1146]], "relaxed_in": "r²SCAN", "starting_structure": "a measured one from the Crystallography Open Database"}, "values": {"electron_frohlich_coupling": 3.43, "electron_polaron_binding_meV": 191, "electron_polaron_mass_m_e": 1.3, "hole_frohlich_coupling": null, "hole_polaron_binding_meV": null, "hole_polaron_mass_m_e": null, "mean_longitudinal_polar_phonon_meV": 53}, "ground_state": {"method": "r²SCAN", "program": "dft", "energy_above_hull_meV_per_atom": 0, "magnetic_order": "none"}, "notes_on_the_results": {"notes": ["ε∞ is 2.90 and ε₀ is 11.3, and 1/ε∞ − 1/ε₀, as a mean over directions, is 0.256. The longitudinal polar modes that screen most lie between 26 and 140 meV. One mean stands for them only roughly.", "Electrons, at Γ: the conductivity mass is 0.63, and α uses ⟨√m⟩² = 0.63. Summed over the polar modes, α is 3.43, and with a mean phonon of 53 meV the length √(ħ/2mω) is 10.7 Å. The polaron is bound by 191 meV, and its mass is 1.3.", "Holes, at the zone-boundary point k = (0, 0.5, 1): their bands are flat in some direction, so they have no mass, and the model doesn't apply.", "The remaining notes are on the crystal's structure and ground state.", "The crystal's relaxation began in space group C2/m with 28 atoms in the primitive cell, and ended within 0.03 Å of the higher symmetry of space group R-3m."]}, "run_times": {"this_property": ["r²SCAN DFPT Γ-point phonons, permittivity and Born charges with their ground state (28 atoms, 30 k-points, further k-points of its own for the field's response): 76 s on 16 vCPUs (AMD EPYC).", "r²SCAN single point with band energies, 4 runs (28 atoms, 30 k-points): from 12 s (bands at 30 k-points) to 29 s (bands at 105 k-points) on 16 vCPUs (AMD EPYC), summing to 83 s.", "Together these used 42 vCPU-minutes."]}}